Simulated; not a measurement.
{"formula": "ZrOS", "space_group": "P2_13", "property": "point defect", "of": {"defect": "N on O's site"}, "method": {"name": "r²SCAN supercell at one k-point, searched from several starting structures in PBEsol, relaxed in VASP, given its energies by single points in our DFT code, corrected for its size, and set against HSE06's band edges", "program": "VASP 6.6.1 for the supercells' structures, with our DFT code for their energies, our DFT code for the band edges and the permittivity, and pydefect 0.10.1 for the correction", "known_error": "Twenty-four acceptors' levels were 0.26 eV from measured ones on average, and mostly too deep; formation energies were 0.5 eV off for Schottky and Frenkel pairs, nearly all in halides, and a like calculation of neutral oxygen vacancies was 0.8 eV off. All those tests but the oxygen vacancies' had VASP's energies for the supercells, and not our DFT code's. The cells weren't relaxed again in our DFT code, which would usually change the energies only slightly. A capture's relaxation and emission peak are more sensitive to that."}, "notes": ["Charges from +1 to −1 were calculated, in a supercell of 48 atoms whose images lie 9.9 Å apart. There, at one mean-value k-point, away from Γ, VASP relaxed nine defect structures with PBEsol, and then, with r²SCAN, the best at each charge that the defect held. A relaxation stops, often at its first step in the second functional, once it is predicted to gain under 4 meV more in the first or 8 meV in the second, and that gain is counted. One that runs out of steps may have up to 50 meV left. The size correction (after Kumagai and Oba) uses a static permittivity of 16.9.", "The remaining notes are on the crystal's structure and ground state.", "The gap in r²SCAN is typically 20 to 30% too narrow, by our tests."], "caution": "Some of these results are doubtful; see the notes after them.", "structure": {"cell": {"a": 5.723}, "sites": [["Zr", "4a", 0.3213, 0.3213, 0.3213], ["O", "4a", 0.905, 0.905, 0.905], ["S", "4a", 0.5821, 0.5821, 0.5821]], "relaxed_in": "r²SCAN", "starting_structure": "a measured one from the Crystallography Open Database"}, "values": {"host_band_gap_eV": 3.54, "stable_charges": null, "transition_levels": [{"charges": "0/-1", "above_valence_band_eV": null, "below_conduction_band_eV": null}], "formation_energy_with_fermi_level_at_valence_band_top_eV": {"+1": null, "0": 1.93, "-1": 2.71}, "formation_energy_with_fermi_level_in_mid_gap_eV": 0.94, "growth_for_these_energies": {"favours_the_defect": "most", "chemical_potentials_from_elements_at_0_K_eV": {"N": -1.03, "O": -3.98}, "in_equilibrium_with": ["N₂ gas at 1000 K and 1 bar", "solid ZrS₂ from the Materials Project", "solid Zr₂N₂S from the Materials Project"]}, "unpaired_electrons": {"0": 1, "-1": 0}, "capture_of_a_carrier": {"charge_before": 0, "captures": "electron", "zero_phonon_line_eV": 2.75, "relaxation_energy_eV": 0.58, "mean_phonon_energy_meV": 39, "huang_rhys_factor": null, "classical_barrier_to_nonradiative_capture_eV": null, "emission_peak_if_radiative_eV": 2.18, "emission_width_at_300_K_eV": 0.44}}, "ground_state": {"method": "r²SCAN", "program": "our DFT code", "energy_above_hull_meV_per_atom": 0, "magnetic_order": "none"}, "notes_on_the_results": {"notes": ["Aligned by the mean electrostatic potential, HSE06's valence-band top lies 0.42 eV below r²SCAN's, and its conduction-band bottom 0.27 eV above r²SCAN's, whose gap is 2.85 eV with the supercell's settings. Unless it is said below, a deep level stays put while those edges move, so its depth changes by that edge's shift.", "The formation energies and levels are from single points in our DFT code with r²SCAN, at the same k-point, on the structures that VASP relaxed: the perfect cell's and the defect's at charges of +1, 0 and −1, and also as the trapped hole distorts it. The elements' energies are our DFT code's too, as the chemical potentials are. The structures, the spins, the orbitals that decide which states count and the relaxation that follows a capture are VASP's. So are r²SCAN's own gap and band edges above.", "It isn't known whether the defect can turn positive.", "At a charge of −1, it has 3 Zr at 2.04 Å, where O had 3 Zr at 2.09 Å. At a charge of 0, with one unpaired electron and 62% of the atoms' spin on one N, it has 3 Zr at 2.13 Å, where O had 3 Zr at 2.09 Å.", "At a charge of 0 the defect can capture an electron from the conduction-band bottom, which frees 2.75 eV. The atoms then move, by 1.7 amu^½ Å in mass-weighted distance, and give 0.58 eV to phonons, so the emission peaks at 2.18 eV. Of that relaxation, 0.17 eV is the correction for the cell's size, mostly for the ions' polarisation beyond it. The motion and its forces are only those within the cell. By the forces that set off that motion, the phonons' mean energy is 39 meV. That makes the band 0.35 eV wide at half its height in the cold, and 0.44 eV at 300 K. The classical barrier to capture and the Huang–Rhys factor are too sensitive to the small forces that were left on the initial structure to be given. Any error in HSE06's gap passes into these energies. Stiff modes rule the phonons' mean energy, so a Huang–Rhys factor made from it would be a lower bound. In our tests in GaN, this method's emission peaks were 0.15 to 0.9 eV too low.", "N₂ and O₂ are taken as no richer than at 1000 K and 1 bar, and all else is at 0 K. With the Fermi level less than 0.83 eV below the conduction-band bottom its energy is below zero, so it would form until it had pushed the Fermi level back.", "At a charge of +1, where it isn't stable, the last carriers may be the band's own, which only so small a cell holds near the defect. Only the nearest neighbours are listed, so longer bonds may be left out. HSE06 often makes so wide a gap too narrow, by a few tenths of an eV or, in the widest, by over 2 eV, so levels may lie further from one edge or both than is given, and one just inside the true gap may be missed. The edges' error also passes into the formation energies of charged states, and of those with a shallow or localised carrier.", "With two or more holes, this defect may have a lower structure than the search found, since the atoms around it can then bond or move in more ways than were tried. So the values that this is likeliest to change aren't given, and the others are for the structures that were found.", "The remaining notes are on the crystal's structure and ground state.", "An estimate puts this formula's other structure higher. It rests on a stored DFT result in our DFT code's r²SCAN+rVV10, shifted by a fit to the scale of our DFT code's r²SCAN. Only the shift depends on a structure that a learned potential relaxed."]}, "run_times": {"this_property": ["Our DFT code, r²SCAN single point, 6 runs: from 7 s (12 atoms, 54 k-points) to 57 s (48 atoms, 1 k-point, spin-polarised) on 4 vCPUs, summing to 3.1 min.", "Our DFT code, HSE06 single point with band energies (12 atoms, 54 k-points, bands at 3 k-points): 35 s on 16 vCPUs (AMD EPYC).", "Our DFT code, r²SCAN single point with band energies, 2 runs (12 atoms, 5×5×5 k-mesh): 8 s (bands at 4 k-points) and 29 s (bands at 14 k-points) on 4 vCPUs.", "Our DFT code, r²SCAN DFPT Γ-point phonons, permittivity and Born charges with their ground state (12 atoms, 54 k-points, further k-points of its own for the field's response): 15 s on 16 vCPUs (AMD EPYC).", "pydefect, finite-size charge corrections, 19 runs: 2 to 3 s each on 4 vCPUs, summing to 44 s.", "Its runs, timed or not, include those on the perfect crystal, and any on an element, but not those behind its hull of competing phases."]}}